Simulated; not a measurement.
{"formula": "Mg2Ag5Au5", "space_group": "C2/m", "property": "orbital make-up of the electronic states", "method": {"name": "r²SCAN, with Löwdin's projections of the states", "program": "our DFT code", "known_error": "In our tests on 61 crystals, our DFT code and VASP agreed within 0.05 eV on a centre and 1 point on a share nine times in ten, but another choice of orbitals often changes a share by 10 to 60% of itself, and typically moves a centre by 0.1 eV, or by 0.3 for an early metal's d and 0.7 for a metal's p."}, "notes": ["Our DFT code projects the states on free atoms' orbitals, made orthogonal by Löwdin's method, and our own script averages over energy, so counts and shares are approximate.", "A shell's centre is the mean energy of the middle 80% of its filled states, over all its element's atoms, and its marks are the means around their 10% and 90% points. Its count includes its share of the bonds, so a formally empty shell has one too.", "Energies are from the Fermi level, and states are counted down to −12 eV. A shell may have gaps between its marks, so its centre is a mean and needn't be a level. Weight in a distant band can pull a mark far out, and the centre too.", "Densities of states are of both spins, and are converged to about 5%, except beside narrow peaks and in dips. Those at the Fermi level are averaged over about 0.1 eV, so beside a steep edge they take in its tail.", "These states are calculated without spin–orbit coupling, which would split Au 5d."], "caution": "Some of these results are doubtful; see the notes after them.", "structure": {"cell": {"a": 12.164, "b": 4.156, "c": 9.18, "beta": 116.12}, "sites": [["Mg", "4i", 0.4156, 0, 0.7536], ["Ag", "2a", 0, 0, 0], ["Ag", "4i", 0.0843, 0, 0.7499], ["Ag", "4i", 0.1644, 0, 0.4987], ["Au", "2d", 0, 0.5, 0.5], ["Au", "4i", 0.2443, 0, 0.252], ["Au", "4i", 0.3379, 0, 0.0055]], "relaxed_in": "r²SCAN", "starting_structure": "a calculated one from the Alexandria database"}, "values": {"filled_shells": {"Ag 4d": {"electrons_per_atom": 9.9, "centre_eV": -4.96, "lower_mark_eV": -6.3, "upper_mark_eV": -3.4}, "Au 5d": {"electrons_per_atom": 9.8, "centre_eV": -4.56, "lower_mark_eV": -6.3, "upper_mark_eV": -3.0}}, "states_at_the_fermi_level_per_eV_per_atom": 0.25, "mean_states_per_eV_per_atom_in_ranges_from_the_fermi_level": {"−1.5 to 0 eV": 0.25, "−0.3 to 0 eV": 0.26, "0 to 0.3 eV": 0.27, "0 to 1.5 eV": 0.26}, "shares_at_the_fermi_level_percent": {"Au 5d": 11, "Ag 4d": 6, "the rest": 83}, "states_at_the_fermi_level_per_eV_per_atom_of_its_element": {"Ag 4d": 0.039, "Au 5d": 0.065}}, "ground_state": {"method": "r²SCAN", "program": "our DFT code", "energy_above_hull_meV_per_atom": 40, "magnetic_order": "none"}, "notes_on_the_results": {"notes": ["Within 1.5 eV of the Fermi level the density of states, per eV and atom and averaged over about 0.1 eV, is highest (0.28) at −0.70 eV. Within 1.5 eV of the Fermi level it is lowest (0.23) at the lower end of that range.", "The rest of the states lies in shells that aren't named, such as most elements' outer s, or in no orbital, as between the atoms. At the Fermi level it is so large that the named shells are a poor description. Most metals' empty p shells aren't projected on, so their neighbours' counts and shares take in part of that weight."]}, "run_times": {"this_property": ["Our DFT code, r²SCAN single point with density of states (12 atoms, 10×10×10 k-mesh, 18×18×18 k-mesh for the density of states): 4.1 min on 16 vCPUs (Intel Xeon)."]}}